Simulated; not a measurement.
{"subject": "A step of wet etching: the Si–Sn bond of SiF₃–SnH₃, attacked in water by HO₂⁻, as an oxidant, with 3 further water molecules", "context": "The cluster is a free molecule that stands for one site of SiGeSn, with no lattice to hold it. The etchant is met in the SC-1 clean. Clusters and etchants are crossed systematically, so this needn't be a workable etch, and one step's rate isn't a film's etch rate.", "cluster_smiles": "F[Si:1](F)(F)[SnH3:2]", "etchant_smiles": "[O-:3][OH:4]", "numbered_atoms": "1 is the centre, 2 leaves it, and 3 or an atom like it attacks, and parts from 4. Protons on N, O, S and halogens are free to move, so the names are of the starting forms.", "total_charge": -1, "method": {"search": "A learned potential (OrbMol-v2), with a correction for the solvent that we fitted to DFT, searched at random for the complexes, intermediates and saddles, with protons passing directly or by way of the other molecules. It kept only paths on which the named etchant breaks the named bond, though a water may bind the centre too, and which leave the cluster's other bonds whole. So an attack by another of the molecules, on another bond or on a capping group may be faster. Most of that search ran on a quicker network that we taught to copy the potential, which then refined the lowest. A further search sought only a 1,2-shift, in which the oxidant's O binds one end of the bond, and the other end moves on to it as the oxidant splits. All structures are closed shells, so no path by way of radicals, or of the solid's own electrons and holes, was searched.", "structures_and_vibrations": "B3LYP-D4 in PySCF, in a C-PCM continuum of water with SMD's radii (but at least 2 Å for metals), then converged the lowest candidates, followed each saddle downhill to both its ends by relaxations in short steps, and gave the vibrations, by differences of its forces. Its basis is def2-SVP on H to F, and def2-TZVP on heavier atoms without the main groups' f functions, with diffuse functions on N, chalcogens and halogens. Every structure, vibration and energy here is from DFT or beyond. ", "energies": "Final energies are single points by PySCF, in the def2-TZVPD basis with density fitting, in SMD's continuum of water at 25 °C, with SMD18's radii for Br and I and at least 2 Å for each metal. Elements past Kr have def2's scalar-relativistic core potentials, and there is no other relativity, no spin–orbit coupling and no counterpoise correction. The second continuum is C-PCM, with 1.2 times the van der Waals radii (1.32 Å for H, and at least 2.4 Å for metals) and no surface tensions. The values in a vacuum are on the same structures. There most ions with two or more negative charges don't bind their last electrons, which only the basis holds in. CCSD(T) is a composite estimate of its basis limit in a vacuum, with ωB97M-V's solvation energy added: Hartree–Fock in quadruple zeta, MP2's correlation extrapolated from triple and quadruple zeta (both by PySCF), and Psi4's DLPNO-CCSD(T) less its local MP2 in triple zeta, with its normal cut-offs, but for a tight one on pairs and looser ones on triples. The bases are jun-cc-pV(n+d)Z for H, B to F and Al to Cl, cc-pwCVnZ for the d block, and aug-cc-pwCVnZ less its highest diffuse shell for the heavier p block, with core potentials from Cu on. The d block's outer cores and the heavier p block's d shells are correlated, and other cores are frozen. On 14 small reactions of ours, the local approximation was 0.014 eV (0.6% of their mean size) from canonical CCSD(T) on average, and at most 0.04 eV (3%), and bound every complex a little too weakly.", "charges_and_bond_orders": "Charges, Wiberg's bond orders (both in intrinsic atomic orbitals) and frontier levels are ωB97M-V's in SMD. Atoms are numbered by their lines in that point's own structure, and angles are in degrees.", "free_energies": "A free energy adds to each method's energy the zero-point and thermal terms of a rigid rotor and harmonic oscillator, with Grimme's free-rotor entropy for soft modes, at 1 mol/L. Each state is the lowest arrangement that was found for it, with no symmetry number or entropy of conformers, so values are for one bond. Changes of conformer and of hydrogen bonds, the moves of protons away from an intermediate's centre or within the reactants' and products' complexes, and a metal's uptake of water are all taken to be fast.", "barriers_and_rates": "The barrier is the largest rise in free energy along the path, from the separate reactants, their complex, or any intermediate that is reached before that rise's top. B3LYP-D4, with estimated thermal terms, judges which minima off the path are so reached. But where such a minimum seemed deep enough to raise the barrier, and its way in lay within about 30 kJ/mol of that top, ωB97M-V at 25 °C settles it for all methods. Every method's barrier is along the path that is lowest by ωB97M-V, which needn't be its own lowest. Rates are Eyring's, with no tunnelling or recrossing. The continuum is that of pure water at 25 °C at every temperature, which is a rough stand-in for a hot or concentrated bath, and its own entropy is counted in the energy. Bringing molecules together costs a gas's entropy here, so a barrier from the separate reactants probably grows too fast with temperature, by roughly 15 kJ/mol in 100 K, and these rates give no reliable activation energy."}, "known_errors": "These calculations missed their check against measurements, in every method. On 31 measured rates of molecules in water, ωB97M-V's barriers are 13 kJ/mol (17%) off on average, which is over a hundredfold in rate. It orders 49 of 53 clearly different pairs of molecules' rates rightly, but its differences are about as far off as the measured ones are large. Against 19 etch rates of Si, Ge and their compounds, each taken as one site's barrier, it's 27 kJ/mol (30%) off, and orders only 16 of 21 clear pairs rightly, so it doesn't predict selectivities. Its 22 activation energies are 30 kJ/mol (51%) too low on average. No molecule tested an oxidation, fluoride's attack on Si, or any bond of Si or Ge but Si–O, and nothing tested HfO₂, ZrO₂, a low-k film or any III–V compound but AlN. In our oxidations by peroxides, ωB97M-V is on average 14 kJ/mol (about 12% of the barrier) above CCSD(T) at 100 highest saddles whose O–O is over 1.7 Å, by up to 49, but on average level with it at 292 shorter ones. So a barrier with a long O–O is probably too high, and its choice between two mechanisms with unlike O–O lengths is unreliable. The products' complex is the lowest oxidised form that was found, which may lie further steps beyond the last saddle. In our own tests, three new searches in place of the one, with an earlier and less thorough way of following them up, moved 102 barriers by 4 kJ/mol (6%) on average, 13 of them by over 10, and by at most 26. Converging and vibrating the structures again in a triple-zeta basis on every atom moved 21 smaller cases' barriers by 1.2 kJ/mol (1.4%) on average, and by at most 4. The forces leave out the grid's response. Adding it, on a finer grid, moved 34 structures' free energies by 0.3 kJ/mol on average (0.4% of a typical barrier), and by at most 3.", "separate_reactants": {"about": "The zero of every level is the cluster alone at 1 mol/L, and the etchant together with its waters at 1 mol/L, each in the continuum. The etchant's waters are arranged as in a further search, for forms with fewer hydrogen bonds, whose softer vibrations lower the free energy. ", "cluster": {"centre": "Si2", "centre's_charge": 1.6, "centre's_neighbours": [{"atoms": "Si2–Sn5", "group": "SnH₃, which leaves", "length_ang": 2.579, "bond_order": 0.9, "charge": 0.53}, {"atoms": "Si2–F1", "group": "F", "length_ang": 1.61, "bond_order": 0.64, "charge": -0.58, "hydrogen_bonds_accepted": 0, "angle_from_the_leaving_atom": 114}, {"atoms": "Si2–F3", "group": "F", "length_ang": 1.61, "bond_order": 0.64, "charge": -0.58, "hydrogen_bonds_accepted": 0, "angle_from_the_leaving_atom": 114}, {"atoms": "Si2–F4", "group": "F", "length_ang": 1.61, "bond_order": 0.64, "charge": -0.58, "hydrogen_bonds_accepted": 0, "angle_from_the_leaving_atom": 114}], "highest_filled_eV": -10.569, "lowest_empty_eV": 0.717}, "etchant_with_its_waters": {"molecules": "HO₂⁻ + 3 H₂O", "highest_filled_eV": -8.871, "imaginary_modes_counted_as_real_per_cm": ["54i"]}}, "mechanism": "oxidation in several steps", "lowest_path_found": [{"point": "the reactants' complex", "molecules": "SiSnH₃F₃ + HO₂⁻ + 3 H₂O", "free_energy_at_25_C_kJ_per_mol": {"ωB97M-V": 30.8, "PBE0-D3(BJ)": 36.6, "r²SCAN-D4": 29.5, "LC-ωPBE-D3(BJ)": 34.9, "ωB97M-V in C-PCM": 33.2}, "energy_without_thermal_terms_by_ωB97M-V_kJ_per_mol": -32.5, "centre": "Si2", "centre's_charge": 1.58, "centre's_neighbours": [{"atoms": "Si2–Sn5", "group": "SnH₃, which leaves", "length_ang": 2.573, "bond_order": 0.9, "charge": 0.52}, {"atoms": "Si2–F1", "group": "F", "length_ang": 1.612, "bond_order": 0.64, "charge": -0.58, "hydrogen_bonds_accepted": 0, "angle_from_the_leaving_atom": 114}, {"atoms": "Si2–F3", "group": "F", "length_ang": 1.615, "bond_order": 0.63, "charge": -0.58, "hydrogen_bonds_accepted": 0, "angle_from_the_leaving_atom": 111}, {"atoms": "Si2–F4", "group": "F", "length_ang": 1.606, "bond_order": 0.64, "charge": -0.57, "hydrogen_bonds_accepted": 0, "angle_from_the_leaving_atom": 119}]}, {"point": "saddle 1", "what": "Between the two ends of its descents, Si2–O8 forms and H16 moves from O8 to O7.", "unstable_mode_per_cm": "42i", "that_mode_mostly_changes": ["Si2–O8"], "free_energy_at_25_C_kJ_per_mol": {"ωB97M-V": 32.9, "PBE0-D3(BJ)": 38.7, "r²SCAN-D4": 31.3, "LC-ωPBE-D3(BJ)": 37.5, "ωB97M-V in C-PCM": 32.3}, "energy_without_thermal_terms_by_ωB97M-V_kJ_per_mol": -30.8, "centre": "Si2", "centre's_charge": 1.57, "centre's_neighbours": [{"atoms": "Si2–Sn5", "group": "SnH₃, which leaves", "length_ang": 2.571, "bond_order": 0.9, "charge": 0.51}, {"atoms": "Si2–F1", "group": "F", "length_ang": 1.611, "bond_order": 0.64, "charge": -0.58, "hydrogen_bonds_accepted": 0, "angle_from_the_leaving_atom": 117}, {"atoms": "Si2–F3", "group": "F", "length_ang": 1.623, "bond_order": 0.62, "charge": -0.59, "hydrogen_bonds_accepted": 0, "angle_from_the_leaving_atom": 107}, {"atoms": "Si2–F4", "group": "F", "length_ang": 1.607, "bond_order": 0.64, "charge": -0.58, "hydrogen_bonds_accepted": 0, "angle_from_the_leaving_atom": 121}, {"atoms": "Si2–O8", "group": "OH₂", "length_ang": 2.947, "bond_order": 0.07, "charge": -0.84, "hydrogen_bonds_accepted": 0, "angle_from_the_leaving_atom": 79}]}, {"point": "intermediate 1", "what": "an adduct", "molecules": "SiSnH₄OF₃⁻ + H₂O₂ + 2 H₂O", "free_energy_at_25_C_kJ_per_mol": {"ωB97M-V": -45.8, "PBE0-D3(BJ)": -40.8, "r²SCAN-D4": -47.7, "LC-ωPBE-D3(BJ)": -40.7, "ωB97M-V in C-PCM": -59.7}, "energy_without_thermal_terms_by_ωB97M-V_kJ_per_mol": -128.5, "centre": "Si2", "centre's_charge": 1.59, "centre's_neighbours": [{"atoms": "Si2–Sn5", "group": "SnH₃, which leaves", "length_ang": 2.584, "bond_order": 0.86, "charge": 0.39}, {"atoms": "Si2–F1", "group": "F", "length_ang": 1.707, "bond_order": 0.49, "charge": -0.65, "hydrogen_bonds_accepted": 0, "angle_from_the_leaving_atom": 92}, {"atoms": "Si2–F3", "group": "F", "length_ang": 1.773, "bond_order": 0.44, "charge": -0.62, "hydrogen_bonds_accepted": 1, "angle_from_the_leaving_atom": 87}, {"atoms": "Si2–F4", "group": "F", "length_ang": 1.652, "bond_order": 0.58, "charge": -0.61, "hydrogen_bonds_accepted": 0, "angle_from_the_leaving_atom": 121}, {"atoms": "Si2–O10", "group": "OH", "length_ang": 1.667, "bond_order": 0.72, "charge": -0.91, "hydrogen_bonds_accepted": 1, "angle_from_the_leaving_atom": 125}]}, {"point": "saddle 2", "what": "Between the two ends of its descents, Si2–Sn5 breaks.", "unstable_mode_per_cm": "75i", "that_mode_mostly_changes": ["Si2–Sn5"], "free_energy_at_25_C_kJ_per_mol": {"ωB97M-V": -23.9, "PBE0-D3(BJ)": -21.3, "r²SCAN-D4": -31.2, "LC-ωPBE-D3(BJ)": -0.4, "ωB97M-V in C-PCM": -40.3}, "energy_without_thermal_terms_by_ωB97M-V_kJ_per_mol": -98.4, "centre": "Si2", "centre's_charge": 2.0, "centre's_neighbours": [{"atoms": "Si2–Sn5", "group": "SnH₃, which leaves", "length_ang": 3.278, "bond_order": 0.28, "charge": -0.11}, {"atoms": "Si2–F1", "group": "F", "length_ang": 1.602, "bond_order": 0.64, "charge": -0.57, "hydrogen_bonds_accepted": 0, "angle_from_the_leaving_atom": 79}, {"atoms": "Si2–F3", "group": "F", "length_ang": 1.611, "bond_order": 0.61, "charge": -0.56, "hydrogen_bonds_accepted": 1, "angle_from_the_leaving_atom": 78}, {"atoms": "Si2–F4", "group": "F", "length_ang": 1.623, "bond_order": 0.6, "charge": -0.6, "hydrogen_bonds_accepted": 0, "angle_from_the_leaving_atom": 173}, {"atoms": "Si2–O9", "group": "OH", "length_ang": 1.606, "bond_order": 0.82, "charge": -0.9, "hydrogen_bonds_accepted": 1, "angle_from_the_leaving_atom": 87}]}, {"point": "intermediate 2", "what": "an intermediate with the bond broken and a new group on the centre", "molecules": "SiHOF₃ + H₂O₂ + SnH₃⁻ + 2 H₂O", "free_energy_at_25_C_kJ_per_mol": {"ωB97M-V": -44.7, "PBE0-D3(BJ)": -48.6, "r²SCAN-D4": -63.3, "LC-ωPBE-D3(BJ)": -19.5, "ωB97M-V in C-PCM": -59.0}, "energy_without_thermal_terms_by_ωB97M-V_kJ_per_mol": -116.2, "centre": "Si2", "centre's_charge": 2.11, "centre's_neighbours": [{"atoms": "Si2–Sn5", "group": "SnH₃, which leaves", "length_ang": 4.604, "bond_order": 0, "charge": -0.08}, {"atoms": "Si2–F1", "group": "F", "length_ang": 1.596, "bond_order": 0.64, "charge": -0.58, "hydrogen_bonds_accepted": 0, "angle_from_the_leaving_atom": 157}, {"atoms": "Si2–F3", "group": "F", "length_ang": 1.593, "bond_order": 0.64, "charge": -0.58, "hydrogen_bonds_accepted": 0, "angle_from_the_leaving_atom": 70}, {"atoms": "Si2–F4", "group": "F", "length_ang": 1.591, "bond_order": 0.65, "charge": -0.57, "hydrogen_bonds_accepted": 0, "angle_from_the_leaving_atom": 58}, {"atoms": "Si2–O8", "group": "OH", "length_ang": 1.575, "bond_order": 0.89, "charge": -0.95, "hydrogen_bonds_accepted": 0, "angle_from_the_leaving_atom": 92}], "imaginary_modes_counted_as_real_per_cm": ["11i"]}, {"point": "held point 1", "what": "No lower saddle was found for this part, in which Si2–O6 forms. In its place this is the structure relaxed with Si2–O6 held apart, from which DFT falls to the bonded side when it's let go.", "force_left_on_that_bond_eV_per_ang": 0.09, "free_energy_at_25_C_kJ_per_mol": {"ωB97M-V": -37.9, "PBE0-D3(BJ)": -37.3, "r²SCAN-D4": -47.1, "LC-ωPBE-D3(BJ)": -16.1, "ωB97M-V in C-PCM": -55.7}, "energy_without_thermal_terms_by_ωB97M-V_kJ_per_mol": -103.6, "note": "By ωB97M-V, with the thermal terms, it lies under a neighbouring minimum, and so is no barrier from that side.", "centre": "Si2", "centre's_charge": 2.13, "centre's_neighbours": [{"atoms": "Si2–Sn5", "group": "SnH₃, which leaves", "length_ang": 4.754, "bond_order": 0, "charge": -0.17}, {"atoms": "Si2–F1", "group": "F", "length_ang": 1.589, "bond_order": 0.65, "charge": -0.57, "hydrogen_bonds_accepted": 0, "angle_from_the_leaving_atom": 126}, {"atoms": "Si2–F3", "group": "F", "length_ang": 1.586, "bond_order": 0.66, "charge": -0.57, "hydrogen_bonds_accepted": 0, "angle_from_the_leaving_atom": 87}, {"atoms": "Si2–F4", "group": "F", "length_ang": 1.587, "bond_order": 0.66, "charge": -0.57, "hydrogen_bonds_accepted": 0, "angle_from_the_leaving_atom": 120}, {"atoms": "Si2–O6", "group": "OH(O)", "length_ang": 3.367, "bond_order": 0, "charge": -0.45, "hydrogen_bonds_accepted": 0, "angle_from_the_leaving_atom": 64}, {"atoms": "Si2–O9", "group": "OH", "length_ang": 1.59, "bond_order": 0.83, "charge": -0.9, "hydrogen_bonds_accepted": 1, "angle_from_the_leaving_atom": 27}]}, {"point": "intermediate 3", "what": "an intermediate with the bond broken and a new group on the centre", "molecules": "SiH₃O₃F₃ + SnH₃⁻ + 2 H₂O", "free_energy_at_25_C_kJ_per_mol": {"ωB97M-V": -35.7, "PBE0-D3(BJ)": -30.8, "r²SCAN-D4": -48.8, "LC-ωPBE-D3(BJ)": -10.8, "ωB97M-V in C-PCM": -54.2}, "energy_without_thermal_terms_by_ωB97M-V_kJ_per_mol": -113.2, "centre": "Si2", "centre's_charge": 2.04, "centre's_neighbours": [{"atoms": "Si2–Sn5", "group": "SnH₃, which leaves", "length_ang": 4.765, "bond_order": 0, "charge": -0.18}, {"atoms": "Si2–F1", "group": "F", "length_ang": 1.65, "bond_order": 0.56, "charge": -0.62, "hydrogen_bonds_accepted": 0, "angle_from_the_leaving_atom": 139}, {"atoms": "Si2–F3", "group": "F", "length_ang": 1.619, "bond_order": 0.61, "charge": -0.59, "hydrogen_bonds_accepted": 0, "angle_from_the_leaving_atom": 125}, {"atoms": "Si2–F4", "group": "F", "length_ang": 1.614, "bond_order": 0.61, "charge": -0.59, "hydrogen_bonds_accepted": 0, "angle_from_the_leaving_atom": 61}, {"atoms": "Si2–O6", "group": "OH(O)", "length_ang": 1.981, "bond_order": 0.33, "charge": -0.38, "hydrogen_bonds_accepted": 0, "angle_from_the_leaving_atom": 41}, {"atoms": "Si2–O9", "group": "OH", "length_ang": 1.621, "bond_order": 0.79, "charge": -0.93, "hydrogen_bonds_accepted": 0, "angle_from_the_leaving_atom": 76}]}, {"point": "saddle 3", "what": "Between the two ends of its descents, H16 moves from O6 to O8.", "unstable_mode_per_cm": "77i", "that_mode_mostly_changes": ["Si2–O6"], "free_energy_at_25_C_kJ_per_mol": {"ωB97M-V": -39.6, "PBE0-D3(BJ)": -36.2, "r²SCAN-D4": -50.4, "LC-ωPBE-D3(BJ)": -16.9, "ωB97M-V in C-PCM": -56.6}, "energy_without_thermal_terms_by_ωB97M-V_kJ_per_mol": -111.9, "note": "By ωB97M-V, with the thermal terms, it lies under a neighbouring minimum, and so is no barrier from that side.", "centre": "Si2", "centre's_charge": 2.06, "centre's_neighbours": [{"atoms": "Si2–Sn5", "group": "SnH₃, which leaves", "length_ang": 4.857, "bond_order": 0, "charge": -0.17}, {"atoms": "Si2–F1", "group": "F", "length_ang": 1.624, "bond_order": 0.59, "charge": -0.61, "hydrogen_bonds_accepted": 0, "angle_from_the_leaving_atom": 132}, {"atoms": "Si2–F3", "group": "F", "length_ang": 1.6, "bond_order": 0.63, "charge": -0.58, "hydrogen_bonds_accepted": 0, "angle_from_the_leaving_atom": 105}, {"atoms": "Si2–F4", "group": "F", "length_ang": 1.603, "bond_order": 0.62, "charge": -0.58, "hydrogen_bonds_accepted": 0, "angle_from_the_leaving_atom": 110}, {"atoms": "Si2–O6", "group": "OH(O)", "length_ang": 2.242, "bond_order": 0.23, "charge": -0.39, "hydrogen_bonds_accepted": 0, "angle_from_the_leaving_atom": 56}, {"atoms": "Si2–O9", "group": "OH", "length_ang": 1.61, "bond_order": 0.81, "charge": -0.9, "hydrogen_bonds_accepted": 0, "angle_from_the_leaving_atom": 33}], "other_changing_bonds": [{"atoms": "O6–H16", "length_ang": 1.026, "bond_order": 0.66}, {"atoms": "O8–H16", "length_ang": 1.543, "bond_order": 0.18}]}, {"point": "intermediate 4", "what": "an intermediate with the bond broken and a new group on the centre", "molecules": "SiH₂O₃F₃⁻ + SnH₃⁻ + H₃O⁺ + H₂O", "free_energy_at_25_C_kJ_per_mol": {"ωB97M-V": -31.6, "PBE0-D3(BJ)": -31.6, "r²SCAN-D4": -48.4, "LC-ωPBE-D3(BJ)": -10.6, "ωB97M-V in C-PCM": -37.6}, "energy_without_thermal_terms_by_ωB97M-V_kJ_per_mol": -111.6, "centre": "Si2", "centre's_charge": 2.01, "centre's_neighbours": [{"atoms": "Si2–Sn5", "group": "SnH₃, which leaves", "length_ang": 4.805, "bond_order": 0, "charge": -0.15}, {"atoms": "Si2–F1", "group": "F", "length_ang": 1.676, "bond_order": 0.54, "charge": -0.64, "hydrogen_bonds_accepted": 0, "angle_from_the_leaving_atom": 134}, {"atoms": "Si2–F3", "group": "F", "length_ang": 1.634, "bond_order": 0.6, "charge": -0.6, "hydrogen_bonds_accepted": 0, "angle_from_the_leaving_atom": 118}, {"atoms": "Si2–F4", "group": "F", "length_ang": 1.649, "bond_order": 0.56, "charge": -0.59, "hydrogen_bonds_accepted": 1, "angle_from_the_leaving_atom": 104}, {"atoms": "Si2–O6", "group": "O(O)", "length_ang": 1.814, "bond_order": 0.49, "charge": -0.51, "hydrogen_bonds_accepted": 1, "angle_from_the_leaving_atom": 52}, {"atoms": "Si2–O9", "group": "OH", "length_ang": 1.649, "bond_order": 0.74, "charge": -0.91, "hydrogen_bonds_accepted": 0, "angle_from_the_leaving_atom": 44}]}, {"point": "saddle 4", "what": "Between the two ends of its descents, H18 moves from O8 to O9.", "unstable_mode_per_cm": "360i", "that_mode_mostly_changes": ["O9–H18", "O8–H18"], "free_energy_at_25_C_kJ_per_mol": {"ωB97M-V": -20.6, "PBE0-D3(BJ)": -21.3, "r²SCAN-D4": -40.9, "LC-ωPBE-D3(BJ)": -0.5, "ωB97M-V in C-PCM": -34.5}, "energy_without_thermal_terms_by_ωB97M-V_kJ_per_mol": -95.8, "centre": "Si2", "centre's_charge": 2.02, "centre's_neighbours": [{"atoms": "Si2–Sn5", "group": "SnH₃, which leaves", "length_ang": 4.53, "bond_order": 0, "charge": -0.18}, {"atoms": "Si2–F1", "group": "F", "length_ang": 1.632, "bond_order": 0.59, "charge": -0.6, "hydrogen_bonds_accepted": 0, "angle_from_the_leaving_atom": 72}, {"atoms": "Si2–F3", "group": "F", "length_ang": 1.632, "bond_order": 0.6, "charge": -0.6, "hydrogen_bonds_accepted": 0, "angle_from_the_leaving_atom": 155}, {"atoms": "Si2–F4", "group": "F", "length_ang": 1.661, "bond_order": 0.56, "charge": -0.62, "hydrogen_bonds_accepted": 0, "angle_from_the_leaving_atom": 66}, {"atoms": "Si2–O7", "group": "O(O)", "length_ang": 1.703, "bond_order": 0.64, "charge": -0.55, "hydrogen_bonds_accepted": 1, "angle_from_the_leaving_atom": 58}, {"atoms": "Si2–O9", "group": "OH", "length_ang": 1.782, "bond_order": 0.51, "charge": -0.79, "hydrogen_bonds_accepted": 1, "angle_from_the_leaving_atom": 114}], "other_changing_bonds": [{"atoms": "O8–H18", "length_ang": 1.164, "bond_order": 0.46}, {"atoms": "O9–H18", "length_ang": 1.256, "bond_order": 0.37}]}, {"point": "intermediate 5", "what": "an intermediate with the bond broken and a new group on the centre", "molecules": "SiH₃O₃F₃ + SnH₃⁻ + 2 H₂O", "free_energy_at_25_C_kJ_per_mol": {"ωB97M-V": -32.4, "PBE0-D3(BJ)": -33.3, "r²SCAN-D4": -49.4, "LC-ωPBE-D3(BJ)": -12.1, "ωB97M-V in C-PCM": -45.0}, "energy_without_thermal_terms_by_ωB97M-V_kJ_per_mol": -111.6, "centre": "Si2", "centre's_charge": 2.02, "centre's_neighbours": [{"atoms": "Si2–Sn5", "group": "SnH₃, which leaves", "length_ang": 4.377, "bond_order": 0, "charge": -0.13}, {"atoms": "Si2–F1", "group": "F", "length_ang": 1.675, "bond_order": 0.52, "charge": -0.64, "hydrogen_bonds_accepted": 0, "angle_from_the_leaving_atom": 101}, {"atoms": "Si2–F3", "group": "F", "length_ang": 1.632, "bond_order": 0.61, "charge": -0.6, "hydrogen_bonds_accepted": 0, "angle_from_the_leaving_atom": 168}, {"atoms": "Si2–F4", "group": "F", "length_ang": 1.662, "bond_order": 0.55, "charge": -0.63, "hydrogen_bonds_accepted": 0, "angle_from_the_leaving_atom": 78}, {"atoms": "Si2–O7", "group": "O(O)", "length_ang": 1.693, "bond_order": 0.67, "charge": -0.56, "hydrogen_bonds_accepted": 0, "angle_from_the_leaving_atom": 60}, {"atoms": "Si2–O9", "group": "OH₂", "length_ang": 1.726, "bond_order": 0.56, "charge": -0.73, "hydrogen_bonds_accepted": 0, "angle_from_the_leaving_atom": 64}]}, {"point": "saddle 5", "what": "Between the two ends of its descents, Si2–Sn5 forms.", "unstable_mode_per_cm": "71i", "that_mode_mostly_changes": ["Si2–Sn5"], "free_energy_at_25_C_kJ_per_mol": {"ωB97M-V": -12.8, "PBE0-D3(BJ)": -5.2, "r²SCAN-D4": -21.3, "LC-ωPBE-D3(BJ)": 9.0, "ωB97M-V in C-PCM": -23.3}, "energy_without_thermal_terms_by_ωB97M-V_kJ_per_mol": -91.9, "centre": "Si2", "centre's_charge": 1.89, "centre's_neighbours": [{"atoms": "Si2–Sn5", "group": "SnH₃, which leaves", "length_ang": 3.108, "bond_order": 0.35, "charge": -0.04}, {"atoms": "Si2–F1", "group": "F", "length_ang": 1.664, "bond_order": 0.53, "charge": -0.62, "hydrogen_bonds_accepted": 0, "angle_from_the_leaving_atom": 83}, {"atoms": "Si2–F3", "group": "F", "length_ang": 1.65, "bond_order": 0.56, "charge": -0.62, "hydrogen_bonds_accepted": 0, "angle_from_the_leaving_atom": 173}, {"atoms": "Si2–F4", "group": "F", "length_ang": 1.661, "bond_order": 0.54, "charge": -0.62, "hydrogen_bonds_accepted": 0, "angle_from_the_leaving_atom": 83}, {"atoms": "Si2–O7", "group": "O(O)", "length_ang": 1.744, "bond_order": 0.59, "charge": -0.56, "hydrogen_bonds_accepted": 0, "angle_from_the_leaving_atom": 88}, {"atoms": "Si2–O9", "group": "OH₂", "length_ang": 1.832, "bond_order": 0.46, "charge": -0.7, "hydrogen_bonds_accepted": 0, "angle_from_the_leaving_atom": 80}]}, {"point": "intermediate 6", "what": "an adduct", "molecules": "SiSnH₆O₃F₃⁻ + 2 H₂O", "free_energy_at_25_C_kJ_per_mol": {"ωB97M-V": -28.5, "PBE0-D3(BJ)": -21.5, "r²SCAN-D4": -38.7, "LC-ωPBE-D3(BJ)": -17.9, "ωB97M-V in C-PCM": -44.2}, "energy_without_thermal_terms_by_ωB97M-V_kJ_per_mol": -110.3, "centre": "Si2", "centre's_charge": 1.64, "centre's_neighbours": [{"atoms": "Si2–Sn5", "group": "SnH₃, which leaves", "length_ang": 2.654, "bond_order": 0.75, "charge": 0.27}, {"atoms": "Si2–F1", "group": "F", "length_ang": 1.692, "bond_order": 0.52, "charge": -0.64, "hydrogen_bonds_accepted": 0, "angle_from_the_leaving_atom": 92}, {"atoms": "Si2–F3", "group": "F", "length_ang": 1.693, "bond_order": 0.5, "charge": -0.61, "hydrogen_bonds_accepted": 1, "angle_from_the_leaving_atom": 175}, {"atoms": "Si2–F4", "group": "F", "length_ang": 1.692, "bond_order": 0.51, "charge": -0.64, "hydrogen_bonds_accepted": 0, "angle_from_the_leaving_atom": 92}, {"atoms": "Si2–O6", "group": "O(O)", "length_ang": 1.776, "bond_order": 0.55, "charge": -0.55, "hydrogen_bonds_accepted": 1, "angle_from_the_leaving_atom": 85}, {"atoms": "Si2–O9", "group": "OH₂", "length_ang": 1.995, "bond_order": 0.34, "charge": -0.71, "hydrogen_bonds_accepted": 0, "angle_from_the_leaving_atom": 91}]}, {"point": "saddle 6", "what": "Between the two ends of its descents, Sn5–O7 forms, Si2–Sn5 breaks, O6–O7 breaks, H16 moves from O8 to O6, H17 moves from O9 to O10 and H20 moves from O10 to O8.", "unstable_mode_per_cm": "408i", "that_mode_mostly_changes": ["O6–O7", "Sn5–O7"], "free_energy_at_25_C_kJ_per_mol": {"ωB97M-V": -6.3, "PBE0-D3(BJ)": -11.1, "r²SCAN-D4": -46.2, "LC-ωPBE-D3(BJ)": 18.4, "ωB97M-V in C-PCM": -23.3}, "energy_without_thermal_terms_by_ωB97M-V_kJ_per_mol": -84.5, "centre": "Si2", "centre's_charge": 1.74, "centre's_neighbours": [{"atoms": "Si2–Sn5", "group": "SnH₃(O), which leaves", "length_ang": 2.729, "bond_order": 0.58, "charge": 0.3}, {"atoms": "Si2–F1", "group": "F", "length_ang": 1.69, "bond_order": 0.52, "charge": -0.64, "hydrogen_bonds_accepted": 0, "angle_from_the_leaving_atom": 92}, {"atoms": "Si2–F3", "group": "F", "length_ang": 1.655, "bond_order": 0.55, "charge": -0.62, "hydrogen_bonds_accepted": 0, "angle_from_the_leaving_atom": 171}, {"atoms": "Si2–F4", "group": "F", "length_ang": 1.681, "bond_order": 0.52, "charge": -0.63, "hydrogen_bonds_accepted": 0, "angle_from_the_leaving_atom": 92}, {"atoms": "Si2–O7", "group": "O(O)(Sn)", "length_ang": 1.723, "bond_order": 0.62, "charge": -0.6, "hydrogen_bonds_accepted": 0, "angle_from_the_leaving_atom": 71}, {"atoms": "Si2–O9", "group": "OH₂", "length_ang": 2.005, "bond_order": 0.33, "charge": -0.71, "hydrogen_bonds_accepted": 0, "angle_from_the_leaving_atom": 90}], "other_changing_bonds": [{"atoms": "Sn5–O7", "length_ang": 2.701, "bond_order": 0.17}, {"atoms": "O6–O7", "length_ang": 1.629, "bond_order": 0.79}]}, {"point": "the products' complex", "molecules": "SiSnH₄O₂F₃⁻ + 3 H₂O", "free_energy_at_25_C_kJ_per_mol": {"ωB97M-V": -513.0, "PBE0-D3(BJ)": -487.1, "r²SCAN-D4": -507.3, "LC-ωPBE-D3(BJ)": -508.0, "ωB97M-V in C-PCM": -516.0}, "energy_without_thermal_terms_by_ωB97M-V_kJ_per_mol": -594.0, "centre": "Si2", "centre's_charge": 1.97, "centre's_neighbours": [{"atoms": "Si2–Sn5", "group": "SnH₃(O), which leaves", "length_ang": 3.29, "bond_order": 0, "charge": 1.05}, {"atoms": "Si2–F1", "group": "F", "length_ang": 1.74, "bond_order": 0.47, "charge": -0.65, "hydrogen_bonds_accepted": 0}, {"atoms": "Si2–F3", "group": "F", "length_ang": 1.697, "bond_order": 0.5, "charge": -0.65, "hydrogen_bonds_accepted": 0}, {"atoms": "Si2–F4", "group": "F", "length_ang": 1.647, "bond_order": 0.58, "charge": -0.61, "hydrogen_bonds_accepted": 0}, {"atoms": "Si2–O6", "group": "O(Sn)", "length_ang": 1.656, "bond_order": 0.72, "charge": -1.0, "hydrogen_bonds_accepted": 2}, {"atoms": "Si2–O9", "group": "OH", "length_ang": 1.679, "bond_order": 0.69, "charge": -0.89, "hydrogen_bonds_accepted": 1}]}], "barrier": {"at_25_C_kJ_per_mol": {"ωB97M-V": 41.3, "PBE0-D3(BJ)": 43.4, "r²SCAN-D4": 41.9, "LC-ωPBE-D3(BJ)": 59.1, "ωB97M-V in C-PCM": 43.5}, "range_over_the_methods_kJ_per_mol": 17.8, "that_range_as_percent_of_ωB97M-V's_barrier": 43, "by_ωB97M-V_it_runs": "from intermediate 7, a side well that is reached more easily than that top, to saddle 6", "its_parts_by_ωB97M-V_kJ_per_mol": {"energy_in_a_vacuum": 78.3, "the_continuum": -32.4, "zero_point_energy": -6.3, "thermal_enthalpy": 1.2, "minus_T_times_entropy": 0.5}, "the_same_rise_by_the_structures'_B3LYP-D4_kJ_per_mol": 21.3}, "rates": [{"celsius": 25, "barrier_by_ωB97M-V_kJ_per_mol": 41.3, "log10_of_the_rate_per_second_with_1_mol_per_L_of_etchant": {"ωB97M-V": 5.6, "PBE0-D3(BJ)": 5.2, "r²SCAN-D4": 5.4, "LC-ωPBE-D3(BJ)": 2.4, "ωB97M-V in C-PCM": 5.2}}, {"celsius": 80, "barrier_by_ωB97M-V_kJ_per_mol": 43.5, "log10_of_the_rate_per_second_with_1_mol_per_L_of_etchant": {"ωB97M-V": 6.4, "PBE0-D3(BJ)": 5.6, "r²SCAN-D4": 6.6, "LC-ωPBE-D3(BJ)": 4.0, "ωB97M-V in C-PCM": 6.5}}], "another_path": {"mechanism": "oxidation in several steps", "points": ["the reactants' complex", "saddle 1", "intermediate 1", "saddle 2", "intermediate 2", {"point": "held point 2", "what": "No lower saddle was found for this part, in which Si2–O9 forms. In its place this is the structure relaxed with Si2–O9 held apart, from which DFT falls to the bonded side when it's let go.", "force_left_on_that_bond_eV_per_ang": 0.03, "free_energy_at_25_C_kJ_per_mol": {"ωB97M-V": -36.5, "PBE0-D3(BJ)": -35.3, "r²SCAN-D4": -47.5, "LC-ωPBE-D3(BJ)": -11.7, "ωB97M-V in C-PCM": -47.4}, "energy_without_thermal_terms_by_ωB97M-V_kJ_per_mol": -108.1, "centre": "Si2", "centre's_charge": 2.12, "centre's_neighbours": [{"atoms": "Si2–Sn5", "group": "SnH₃, which leaves", "length_ang": 5.045, "bond_order": 0, "charge": -0.12}, {"atoms": "Si2–F1", "group": "F", "length_ang": 1.587, "bond_order": 0.65, "charge": -0.57, "hydrogen_bonds_accepted": 0, "angle_from_the_leaving_atom": 87}, {"atoms": "Si2–F3", "group": "F", "length_ang": 1.588, "bond_order": 0.65, "charge": -0.57, "hydrogen_bonds_accepted": 0, "angle_from_the_leaving_atom": 109}, {"atoms": "Si2–F4", "group": "F", "length_ang": 1.59, "bond_order": 0.65, "charge": -0.57, "hydrogen_bonds_accepted": 0, "angle_from_the_leaving_atom": 137}, {"atoms": "Si2–O8", "group": "OH", "length_ang": 1.586, "bond_order": 0.85, "charge": -0.91, "hydrogen_bonds_accepted": 0, "angle_from_the_leaving_atom": 34}, {"atoms": "Si2–O9", "group": "OH₂", "length_ang": 3.369, "bond_order": 0, "charge": -0.83, "hydrogen_bonds_accepted": 0, "angle_from_the_leaving_atom": 49}]}, {"point": "intermediate 7", "what": "an intermediate with the bond broken and a new group on the centre", "molecules": "SiH₃O₂F₃ + H₂O₂ + SnH₃⁻ + H₂O", "free_energy_at_25_C_kJ_per_mol": {"ωB97M-V": -47.6, "PBE0-D3(BJ)": -46.3, "r²SCAN-D4": -59.5, "LC-ωPBE-D3(BJ)": -27.5, "ωB97M-V in C-PCM": -66.9}, "energy_without_thermal_terms_by_ωB97M-V_kJ_per_mol": -130.3, "centre": "Si2", "centre's_charge": 2.04, "centre's_neighbours": [{"atoms": "Si2–Sn5", "group": "SnH₃, which leaves", "length_ang": 4.562, "bond_order": 0, "charge": -0.15}, {"atoms": "Si2–F1", "group": "F", "length_ang": 1.625, "bond_order": 0.6, "charge": -0.6, "hydrogen_bonds_accepted": 0, "angle_from_the_leaving_atom": 130}, {"atoms": "Si2–F3", "group": "F", "length_ang": 1.671, "bond_order": 0.55, "charge": -0.63, "hydrogen_bonds_accepted": 0, "angle_from_the_leaving_atom": 138}, {"atoms": "Si2–F4", "group": "F", "length_ang": 1.625, "bond_order": 0.6, "charge": -0.6, "hydrogen_bonds_accepted": 0, "angle_from_the_leaving_atom": 68}, {"atoms": "Si2–O9", "group": "OH", "length_ang": 1.656, "bond_order": 0.71, "charge": -0.88, "hydrogen_bonds_accepted": 1, "angle_from_the_leaving_atom": 69}, {"atoms": "Si2–O10", "group": "OH₂", "length_ang": 1.84, "bond_order": 0.44, "charge": -0.71, "hydrogen_bonds_accepted": 0, "angle_from_the_leaving_atom": 43}]}, {"point": "saddle 7", "what": "Between the two ends of its descents, Sn5–O6 forms, O6–O7 breaks, H17 moves from O8 to O7 and H19 moves from O10 to O8.", "unstable_mode_per_cm": "529i", "that_mode_mostly_changes": ["O6–O7", "Sn5–O6"], "free_energy_at_25_C_kJ_per_mol": {"ωB97M-V": -2.2, "PBE0-D3(BJ)": -7.6, "r²SCAN-D4": -46.1, "LC-ωPBE-D3(BJ)": 34.2, "ωB97M-V in C-PCM": -18.8}, "energy_without_thermal_terms_by_ωB97M-V_kJ_per_mol": -81.1, "centre": "Si2", "centre's_charge": 2.03, "centre's_neighbours": [{"atoms": "Si2–Sn5", "group": "SnH₃, which leaves", "length_ang": 4.497, "bond_order": 0, "charge": -0.11}, {"atoms": "Si2–F1", "group": "F", "length_ang": 1.627, "bond_order": 0.6, "charge": -0.6, "hydrogen_bonds_accepted": 0, "angle_from_the_leaving_atom": 76}, {"atoms": "Si2–F3", "group": "F", "length_ang": 1.627, "bond_order": 0.6, "charge": -0.6, "hydrogen_bonds_accepted": 0, "angle_from_the_leaving_atom": 138}, {"atoms": "Si2–F4", "group": "F", "length_ang": 1.664, "bond_order": 0.55, "charge": -0.63, "hydrogen_bonds_accepted": 0, "angle_from_the_leaving_atom": 128}, {"atoms": "Si2–O9", "group": "OH", "length_ang": 1.633, "bond_order": 0.77, "charge": -0.92, "hydrogen_bonds_accepted": 0, "angle_from_the_leaving_atom": 55}, {"atoms": "Si2–O10", "group": "OH₂", "length_ang": 1.896, "bond_order": 0.41, "charge": -0.71, "hydrogen_bonds_accepted": 0, "angle_from_the_leaving_atom": 57}], "other_changing_bonds": [{"atoms": "Sn5–O6", "length_ang": 2.826, "bond_order": 0.16}, {"atoms": "O6–O7", "length_ang": 1.607, "bond_order": 0.86}, {"atoms": "O8–H19", "length_ang": 1.557, "bond_order": 0.17}, {"atoms": "O10–H19", "length_ang": 1.023, "bond_order": 0.66}]}, "the products' complex"], "barrier_at_25_C_kJ_per_mol": {"ωB97M-V": 45.4, "PBE0-D3(BJ)": 41.0, "r²SCAN-D4": 31.3, "LC-ωPBE-D3(BJ)": 74.9, "ωB97M-V in C-PCM": 48.1}}, "a_third_path": {"mechanism": "oxidation in several steps", "points": ["the reactants' complex", "saddle 1", "intermediate 1", {"point": "saddle 8", "what": "Between the two ends of its descents, Si2–O7 forms, H17 moves from O7 to O10, H18 moves from O9 to O8 and H19 moves from O10 to O9.", "unstable_mode_per_cm": "518i", "that_mode_mostly_changes": ["O9–H19", "O10–H19"], "free_energy_at_25_C_kJ_per_mol": {"ωB97M-V": 0.2, "PBE0-D3(BJ)": -0.4, "r²SCAN-D4": -21.6, "LC-ωPBE-D3(BJ)": 7.0, "ωB97M-V in C-PCM": -8.0}, "energy_without_thermal_terms_by_ωB97M-V_kJ_per_mol": -76.2, "centre": "Si2", "centre's_charge": 1.68, "centre's_neighbours": [{"atoms": "Si2–Sn5", "group": "SnH₃, which leaves", "length_ang": 2.702, "bond_order": 0.68, "charge": 0.19}, {"atoms": "Si2–F1", "group": "F", "length_ang": 1.706, "bond_order": 0.5, "charge": -0.64, "hydrogen_bonds_accepted": 0, "angle_from_the_leaving_atom": 91}, {"atoms": "Si2–F3", "group": "F", "length_ang": 1.718, "bond_order": 0.49, "charge": -0.65, "hydrogen_bonds_accepted": 0, "angle_from_the_leaving_atom": 87}, {"atoms": "Si2–F4", "group": "F", "length_ang": 1.713, "bond_order": 0.48, "charge": -0.62, "hydrogen_bonds_accepted": 1, "angle_from_the_leaving_atom": 175}, {"atoms": "Si2–O7", "group": "O(O)", "length_ang": 1.832, "bond_order": 0.49, "charge": -0.52, "hydrogen_bonds_accepted": 1, "angle_from_the_leaving_atom": 85}, {"atoms": "Si2–O8", "group": "OH", "length_ang": 1.778, "bond_order": 0.53, "charge": -0.88, "hydrogen_bonds_accepted": 1, "angle_from_the_leaving_atom": 93}], "other_changing_bonds": [{"atoms": "O7–H17", "length_ang": 1.511, "bond_order": 0.19}, {"atoms": "O8–H18", "length_ang": 1.514, "bond_order": 0.2}, {"atoms": "O9–H18", "length_ang": 1.034, "bond_order": 0.64}, {"atoms": "O9–H19", "length_ang": 1.254, "bond_order": 0.38}, {"atoms": "O10–H17", "length_ang": 1.034, "bond_order": 0.64}, {"atoms": "O10–H19", "length_ang": 1.17, "bond_order": 0.46}]}, "intermediate 6", {"point": "saddle 9", "what": "Between the two ends of its descents, Si2–O9 breaks.", "unstable_mode_per_cm": "54i", "that_mode_mostly_changes": ["Si2–O9"], "free_energy_at_25_C_kJ_per_mol": {"ωB97M-V": -27.0, "PBE0-D3(BJ)": -20.3, "r²SCAN-D4": -35.1, "LC-ωPBE-D3(BJ)": -15.2, "ωB97M-V in C-PCM": -42.9}, "energy_without_thermal_terms_by_ωB97M-V_kJ_per_mol": -101.4, "centre": "Si2", "centre's_charge": 1.63, "centre's_neighbours": [{"atoms": "Si2–Sn5", "group": "SnH₃, which leaves", "length_ang": 2.623, "bond_order": 0.8, "charge": 0.35}, {"atoms": "Si2–F1", "group": "F", "length_ang": 1.648, "bond_order": 0.57, "charge": -0.61, "hydrogen_bonds_accepted": 0, "angle_from_the_leaving_atom": 104}, {"atoms": "Si2–F3", "group": "F", "length_ang": 1.666, "bond_order": 0.55, "charge": -0.61, "hydrogen_bonds_accepted": 0, "angle_from_the_leaving_atom": 157}, {"atoms": "Si2–F4", "group": "F", "length_ang": 1.683, "bond_order": 0.52, "charge": -0.63, "hydrogen_bonds_accepted": 0, "angle_from_the_leaving_atom": 89}, {"atoms": "Si2–O6", "group": "O(O)", "length_ang": 1.755, "bond_order": 0.59, "charge": -0.55, "hydrogen_bonds_accepted": 1, "angle_from_the_leaving_atom": 84}, {"atoms": "Si2–O9", "group": "OH₂", "length_ang": 2.826, "bond_order": 0.08, "charge": -0.8, "hydrogen_bonds_accepted": 0, "angle_from_the_leaving_atom": 82}]}, {"point": "intermediate 8", "what": "an adduct", "molecules": "SiSnH₄O₂F₃⁻ + 3 H₂O", "free_energy_at_25_C_kJ_per_mol": {"ωB97M-V": -45.2, "PBE0-D3(BJ)": -40.8, "r²SCAN-D4": -52.1, "LC-ωPBE-D3(BJ)": -37.1, "ωB97M-V in C-PCM": -56.7}, "energy_without_thermal_terms_by_ωB97M-V_kJ_per_mol": -122.3, "centre": "Si2", "centre's_charge": 1.62, "centre's_neighbours": [{"atoms": "Si2–Sn5", "group": "SnH₃, which leaves", "length_ang": 2.604, "bond_order": 0.83, "charge": 0.36}, {"atoms": "Si2–F1", "group": "F", "length_ang": 1.706, "bond_order": 0.5, "charge": -0.64, "hydrogen_bonds_accepted": 0, "angle_from_the_leaving_atom": 88}, {"atoms": "Si2–F3", "group": "F", "length_ang": 1.645, "bond_order": 0.59, "charge": -0.61, "hydrogen_bonds_accepted": 0, "angle_from_the_leaving_atom": 126}, {"atoms": "Si2–F4", "group": "F", "length_ang": 1.645, "bond_order": 0.58, "charge": -0.61, "hydrogen_bonds_accepted": 0, "angle_from_the_leaving_atom": 126}, {"atoms": "Si2–O7", "group": "O(O)", "length_ang": 1.765, "bond_order": 0.57, "charge": -0.56, "hydrogen_bonds_accepted": 1, "angle_from_the_leaving_atom": 85}]}, {"point": "saddle 10", "what": "Between the two ends of its descents, Sn5–O6 forms, Si2–Sn5 breaks and O6–O7 breaks.", "unstable_mode_per_cm": "446i", "that_mode_mostly_changes": ["O6–O7", "Sn5–O6"], "free_energy_at_25_C_kJ_per_mol": {"ωB97M-V": -3.2, "PBE0-D3(BJ)": -16.9, "r²SCAN-D4": -56.1, "LC-ωPBE-D3(BJ)": 25.4, "ωB97M-V in C-PCM": -17.3}, "energy_without_thermal_terms_by_ωB97M-V_kJ_per_mol": -73.6, "centre": "Si2", "centre's_charge": 1.78, "centre's_neighbours": [{"atoms": "Si2–Sn5", "group": "SnH₃, which leaves", "length_ang": 2.745, "bond_order": 0.57, "charge": 0.34}, {"atoms": "Si2–F1", "group": "F", "length_ang": 1.636, "bond_order": 0.58, "charge": -0.6, "hydrogen_bonds_accepted": 0, "angle_from_the_leaving_atom": 91}, {"atoms": "Si2–F3", "group": "F", "length_ang": 1.642, "bond_order": 0.58, "charge": -0.61, "hydrogen_bonds_accepted": 0, "angle_from_the_leaving_atom": 171}, {"atoms": "Si2–F4", "group": "F", "length_ang": 1.635, "bond_order": 0.58, "charge": -0.59, "hydrogen_bonds_accepted": 0, "angle_from_the_leaving_atom": 90}, {"atoms": "Si2–O6", "group": "O(O)", "length_ang": 1.666, "bond_order": 0.74, "charge": -0.62, "hydrogen_bonds_accepted": 1, "angle_from_the_leaving_atom": 73}], "other_changing_bonds": [{"atoms": "Sn5–O6", "length_ang": 2.75, "bond_order": 0.16}, {"atoms": "O6–O7", "length_ang": 1.685, "bond_order": 0.74}]}, "the products' complex"], "barrier_at_25_C_kJ_per_mol": {"ωB97M-V": 47.8, "PBE0-D3(BJ)": 45.9, "r²SCAN-D4": 37.9, "LC-ωPBE-D3(BJ)": 66.1, "ωB97M-V in C-PCM": 58.9}}, "a_fourth_path": {"mechanism": "oxidation in several steps", "points": ["the reactants' complex", {"point": "held point 3", "what": "No lower saddle was found for this part, in which Si2–O6 forms. In its place this is the structure relaxed with Si2–O6 held apart, from which DFT falls to the bonded side when it's let go.", "force_left_on_that_bond_eV_per_ang": 0.11, "free_energy_at_25_C_kJ_per_mol": {"ωB97M-V": 44.7, "PBE0-D3(BJ)": 47.1, "r²SCAN-D4": 41.4, "LC-ωPBE-D3(BJ)": 49.9, "ωB97M-V in C-PCM": 38.8}, "energy_without_thermal_terms_by_ωB97M-V_kJ_per_mol": -22.0, "centre": "Si2", "centre's_charge": 1.58, "centre's_neighbours": [{"atoms": "Si2–Sn5", "group": "SnH₃, which leaves", "length_ang": 2.582, "bond_order": 0.9, "charge": 0.53}, {"atoms": "Si2–F1", "group": "F", "length_ang": 1.61, "bond_order": 0.64, "charge": -0.58, "hydrogen_bonds_accepted": 0, "angle_from_the_leaving_atom": 115}, {"atoms": "Si2–F3", "group": "F", "length_ang": 1.609, "bond_order": 0.64, "charge": -0.58, "hydrogen_bonds_accepted": 0, "angle_from_the_leaving_atom": 118}, {"atoms": "Si2–F4", "group": "F", "length_ang": 1.614, "bond_order": 0.63, "charge": -0.58, "hydrogen_bonds_accepted": 0, "angle_from_the_leaving_atom": 111}, {"atoms": "Si2–O6", "group": "O(O)", "length_ang": 3.766, "bond_order": 0, "charge": -0.57, "hydrogen_bonds_accepted": 2, "angle_from_the_leaving_atom": 51}]}, "intermediate 8", "saddle 10", "the products' complex"], "barrier_at_25_C_kJ_per_mol": {"ωB97M-V": 44.7, "PBE0-D3(BJ)": 47.1, "r²SCAN-D4": 41.4, "LC-ωPBE-D3(BJ)": 62.6, "ωB97M-V in C-PCM": 39.4}}, "net_reaction": {"about": "That bond's reaction with the neutral reagent, between separate molecules in the continuum with no explicit water, each at 1 mol/L but for water, which is pure. The path's own products may differ from these, as by taking up water. Against eight measured equilibria, ωB97M-V's net reactions are 28 kJ/mol (109%) too favourable for the four in which HF replaces a borate's OH, and 6 (47%) off on average for the rest.", "smiles": "F[Si](F)(F)[SnH3] + OO >> F[Si](F)(F)[O][SnH3] + O", "free_energy_at_25_C_kJ_per_mol": {"ωB97M-V": -472.6, "PBE0-D3(BJ)": -454.5, "r²SCAN-D4": -470.9, "LC-ωPBE-D3(BJ)": -468.6, "CCSD(T)": -489.3, "ωB97M-V in C-PCM": -468.8}, "energy_without_thermal_terms_by_ωB97M-V_kJ_per_mol": -487.7}, "other_saddles_or_held_points": {"about": "These are the structures' own B3LYP-D4 energies, with no thermal terms, above the reactants' complex. None is on the paths above.", "list": [{"between": ["intermediate 3", "an adduct"], "is_a_saddle": true, "energy_kJ_per_mol": -31.6, "changing_bonds_ang": ["Si–Sn 3.01"]}, {"between": ["intermediate 3", "a side reaction's product"], "is_a_saddle": true, "energy_kJ_per_mol": -24.1, "changing_bonds_ang": ["Sn–H 1.86", "O–H 1.43"]}, {"between": ["intermediate 1", "an adduct"], "is_a_saddle": true, "energy_kJ_per_mol": -17.2, "changing_bonds_ang": ["O–H 1.33", "O–H 1.13", "O–H 1.32", "O–H 1.12"]}, {"between": ["the reactants' complex", "an adduct"], "is_a_saddle": false, "energy_kJ_per_mol": 3.4, "changing_bonds_ang": ["Si–O 3.37"]}]}, "starts_in_the_search": 12493, "series": ["MF₃–M′H₃, in which what changes is the elements M and M′", "SiF₃–SnH₃ with each etchant"], "structures_ang": {"the separate cluster": ["F 1.428 -1.895 -0.306", "Si 1.180 -0.327 -0.040", "F 2.034 0.405 -1.192", "F 2.000 -0.024 1.311", "Sn -1.304 0.361 0.045", "H -2.051 -0.319 -1.328", "H -1.344 2.065 0.016", "H -1.942 -0.267 1.495"], "the reactants' complex": ["F -1.326 1.188 2.870", "Si -1.611 0.920 1.307", "F -3.147 1.385 1.124", "F -1.701 -0.680 1.193", "Sn -0.050 2.215 -0.276", "O 1.931 -0.664 -1.267", "O 0.714 -0.698 -0.460", "O 1.527 -0.399 2.038", "O -1.268 -0.993 -2.184", "O 0.446 -3.293 0.074", "H 1.590 2.037 0.149", "H -0.389 1.835 -1.899", "H -0.507 3.853 0.009", "H -1.520 -0.096 -2.447", "H 1.239 -0.517 1.082", "H 1.858 0.509 2.077", "H -0.114 -3.643 -0.633", "H -0.509 -0.856 -1.540", "H 0.543 -2.318 -0.140", "H 2.295 0.218 -1.075"], "saddle 1": ["F -1.194 1.308 2.975", "Si -1.429 1.013 1.409", "F -2.960 1.512 1.206", "F -1.593 -0.581 1.286", "Sn 0.026 2.326 -0.256", "O 2.007 -0.674 -1.338", "O 0.775 -0.741 -0.559", "O 1.232 -0.136 1.941", "O -1.266 -0.866 -2.216", "O 0.520 -3.316 0.023", "H -0.319 3.970 0.116", "H 1.695 2.053 -0.066", "H -0.516 1.999 -1.839", "H -1.509 0.053 -2.397", "H 1.005 -0.920 2.463", "H 1.125 -0.424 0.980", "H -0.026 -3.690 -0.684", "H -0.472 -0.794 -1.601", "H 0.618 -2.346 -0.219", "H 2.283 0.253 -1.223"], "intermediate 1": ["F 1.703 -2.182 0.766", "Si 0.490 -0.982 0.801", "F -0.745 0.282 0.939", "F 1.547 0.062 1.525", "Sn -1.071 -2.492 2.201", "O 0.019 2.754 -1.216", "O -0.054 2.793 0.223", "O 2.154 1.213 -1.712", "O -1.471 0.589 -2.133", "O 0.478 -0.882 -0.863", "H -0.543 -4.128 2.357", "H -1.270 -1.918 3.818", "H -2.670 -2.576 1.557", "H -0.359 1.883 0.464", "H 0.884 2.280 -1.391", "H -1.091 1.448 -1.836", "H -0.278 -0.386 -1.264", "H -2.338 0.537 -1.704", "H 2.901 1.326 -1.103", "H 1.716 0.378 -1.429"], "saddle 2": ["F 1.328 -1.752 -2.548", "Si 0.237 -1.646 -1.379", "F -1.090 -0.837 -1.804", "F -0.375 -3.143 -1.503", "Sn 1.344 1.437 -1.513", "O -1.171 -0.001 2.346", "O -1.415 -1.402 2.119", "O -2.235 1.100 0.152", "O 0.680 -1.661 0.164", "O 1.560 0.161 1.815", "H 2.775 1.936 -2.460", "H 1.907 2.261 -0.016", "H 0.350 2.824 -2.038", "H -1.604 0.431 1.553", "H -1.894 0.598 -0.608", "H -3.199 1.003 0.100", "H 1.128 -0.908 0.663", "H -0.703 -1.650 1.487", "H 0.637 0.260 2.142", "H 1.740 0.988 1.327"], "intermediate 2": ["F -3.612 1.099 2.006", "Si -2.164 0.572 1.590", "F -1.560 0.007 2.951", "F -2.426 -0.683 0.647", "Sn 1.127 -2.511 0.664", "O 2.549 0.880 -0.174", "O 2.291 0.966 1.241", "O -1.319 1.732 0.941", "O 0.061 1.616 -1.153", "O -0.926 -0.620 -2.344", "H 0.490 -0.880 1.162", "H 0.061 -2.489 -0.802", "H 2.453 -1.694 -0.293", "H 1.501 0.372 1.348", "H -0.276 0.825 -1.649", "H -0.736 1.669 0.075", "H 0.978 1.374 -0.885", "H -0.543 -1.325 -1.771", "H -0.576 -0.806 -3.229", "H 2.627 -0.103 -0.327"], "held point 1": ["F -2.001 -3.128 -1.712", "Si -1.747 -1.639 -1.215", "F -2.158 -0.689 -2.417", "F -2.786 -1.417 -0.037", "Sn 2.447 0.598 -1.163", "O -1.801 1.556 -0.155", "O -0.682 2.298 -0.676", "O -0.946 1.059 2.330", "O -0.239 -1.471 -0.740", "O 0.858 -0.968 1.913", "H 3.118 2.243 -1.291", "H 3.094 0.337 0.494", "H 3.846 -0.174 -1.956", "H 0.454 -1.333 1.104", "H -1.642 0.718 2.912", "H -1.523 1.373 0.789", "H 1.667 -0.533 1.583", "H 0.387 -0.744 -1.041", "H -0.052 1.598 -0.966", "H -0.293 0.319 2.245"], "intermediate 3": ["F 1.513 3.513 0.299", "Si 0.662 2.114 0.501", "F -0.494 2.819 1.388", "F 1.819 1.394 1.367", "Sn 1.306 -2.588 0.071", "O -0.337 0.430 0.803", "O -0.494 -0.004 2.156", "O -2.497 0.000 -0.420", "O 0.457 1.829 -1.081", "O -0.500 -0.462 -2.210", "H 1.887 -4.194 0.641", "H 2.831 -1.786 0.588", "H 0.550 -2.265 1.699", "H -0.075 -0.909 2.101", "H -1.274 0.306 0.364", "H -3.027 0.797 -0.585", "H -0.381 -0.572 -3.167", "H -0.017 -1.212 -1.790", "H -2.033 -0.194 -1.267", "H 0.103 0.985 -1.458"], "saddle 3": ["F -2.328 -2.831 -1.467", "Si -1.922 -1.308 -1.079", "F -2.725 -0.561 -2.244", "F -2.632 -1.259 0.358", "Sn 2.386 0.922 -0.841", "O -1.644 0.823 -0.439", "O -1.036 1.779 -1.315", "O -0.609 1.174 1.885", "O -0.320 -1.446 -1.176", "O 0.973 -1.033 2.076", "H 3.155 2.416 -0.237", "H 3.007 -0.056 0.540", "H 3.774 0.490 -1.880", "H 0.548 -1.724 1.543", "H -1.281 1.147 2.584", "H -1.242 0.994 0.489", "H 1.733 -0.743 1.529", "H 0.282 -0.681 -1.047", "H -0.067 1.535 -1.300", "H -0.051 0.363 2.021"], "intermediate 4": ["F -2.182 -2.609 -1.641", "Si -1.565 -1.076 -1.360", "F -2.410 -0.486 -2.627", "F -2.264 -1.082 0.134", "Sn 2.841 0.678 -0.583", "O -1.097 0.614 -0.896", "O -0.426 1.338 -1.948", "O -0.173 1.254 1.362", "O -0.019 -1.605 -1.584", "O -0.997 -0.787 2.667", "H 4.118 1.929 -0.610", "H 2.335 1.167 1.101", "H 3.946 -0.569 0.067", "H -1.587 -1.140 1.975", "H -0.465 0.478 1.972", "H -0.547 1.018 0.415", "H -1.574 -0.594 3.424", "H 0.704 -0.969 -1.431", "H 0.532 1.216 -1.725", "H 0.827 1.224 1.287"], "saddle 4": ["F 0.376 1.482 -1.650", "Si 1.232 0.093 -1.632", "F 2.563 -0.058 -2.564", "F 0.278 -0.535 -2.838", "Sn -3.010 -0.855 -0.357", "O 0.151 -2.297 -0.925", "O 0.883 -1.129 -0.499", "O 1.174 1.816 1.592", "O 2.225 0.836 -0.353", "O -0.175 -0.323 2.013", "H -4.644 -1.422 0.124", "H -3.664 0.644 -1.096", "H -2.769 -0.033 1.240", "H -0.800 -1.998 -0.850", "H 0.587 1.034 1.897", "H 1.827 1.983 2.294", "H 2.999 0.325 -0.071", "H 1.716 1.378 0.660", "H 0.179 -0.740 1.197", "H -1.129 -0.201 1.818"], "intermediate 5": ["F 2.501 -0.687 1.367", "Si 1.911 -1.102 -0.145", "F 3.430 -1.366 -0.681", "F 1.298 -1.422 -1.657", "Sn -2.400 -0.670 0.475", "O 0.108 -3.123 -0.080", "O 1.051 -2.321 0.656", "O 0.443 1.742 1.749", "O 1.286 0.501 -0.279", "O -0.320 1.222 -2.092", "H -4.140 -0.476 0.875", "H -2.539 0.541 -0.868", "H -1.946 0.637 1.645", "H -0.732 -2.603 0.047", "H 0.363 2.698 1.597", "H -0.484 1.405 1.773", "H 1.025 1.045 0.569", "H 0.657 0.779 -1.061", "H -0.310 2.188 -2.191", "H -1.201 1.012 -1.699"], "saddle 5": ["F 1.336 -0.790 1.706", "Si 1.133 -1.213 0.110", "F 2.726 -1.477 -0.228", "F 0.586 -1.432 -1.442", "Sn -1.810 -0.367 0.648", "O 0.880 -3.843 -0.354", "O 0.713 -2.816 0.652", "O 0.637 2.254 1.632", "O 1.240 0.574 -0.280", "O -0.287 1.461 -2.209", "H -3.371 -1.055 1.162", "H -2.505 0.536 -0.749", "H -1.913 1.061 1.745", "H 0.017 -3.843 -0.806", "H 0.580 3.166 1.305", "H -0.290 1.988 1.799", "H 1.074 1.226 0.478", "H 0.701 0.908 -1.071", "H -0.283 2.430 -2.255", "H -1.165 1.230 -1.844"], "intermediate 6": ["F 0.949 -1.853 2.214", "Si -0.099 -1.359 0.981", "F -1.444 -1.548 1.992", "F -0.271 -2.930 0.377", "Sn 1.913 -0.862 -0.676", "O -0.006 0.378 1.342", "O -1.000 0.974 2.266", "O 0.525 2.562 -0.178", "O -1.439 -0.905 -0.427", "O -1.285 1.327 -1.785", "H 1.501 -0.430 -2.311", "H 2.948 -2.246 -0.911", "H 3.057 0.376 -0.243", "H -1.540 0.194 2.507", "H 0.428 1.779 0.419", "H 1.427 2.496 -0.526", "H -1.554 -1.613 -1.080", "H -1.362 -0.035 -0.941", "H -2.121 1.814 -1.732", "H -0.628 1.880 -1.289"], "saddle 6": ["F 2.381 0.170 -2.051", "Si 1.327 -0.670 -1.031", "F 2.563 -1.292 -0.125", "F 1.236 -1.972 -2.091", "Sn -0.844 0.544 -2.155", "O 1.731 0.964 1.283", "O 0.850 0.668 -0.055", "O -0.383 0.930 2.967", "O 0.123 -1.813 0.094", "O -1.867 -0.671 1.356", "H -1.417 -0.307 -3.571", "H -0.594 2.158 -2.754", "H -2.301 0.709 -1.214", "H 2.043 1.853 1.045", "H -0.727 1.830 3.069", "H 0.419 1.021 2.387", "H -0.658 -1.372 0.564", "H -0.215 -2.601 -0.359", "H -2.273 -0.108 0.676", "H -1.397 -0.041 1.965"], "the products' complex": ["F -2.014 1.162 1.118", "Si -1.367 -0.399 0.704", "F -0.822 -1.963 0.335", "F -1.866 -0.935 2.179", "Sn 0.672 2.173 0.934", "O 0.163 0.219 0.575", "O 1.433 -0.485 -1.764", "O -1.037 -1.028 -3.018", "O -2.420 -0.489 -0.601", "O 2.162 -1.358 1.665", "H 0.261 2.488 2.556", "H -0.151 3.099 -0.233", "H 2.356 2.080 0.667", "H -0.126 -0.876 -2.681", "H 2.909 -0.745 1.725", "H -1.594 -0.873 -2.226", "H -2.964 0.305 -0.711", "H 1.957 -1.282 -1.596", "H 1.437 -0.819 1.269", "H 1.011 -0.274 -0.895"], "held point 2": ["F -0.273 0.680 -2.431", "Si -0.902 1.899 -1.632", "F -2.469 1.852 -1.883", "F -0.382 3.208 -2.368", "Sn 0.154 -0.650 2.593", "O 0.846 -3.017 -0.007", "O 0.496 -2.021 -0.986", "O -0.476 2.009 -0.108", "O -2.086 -1.039 -0.485", "O 2.367 -0.182 -0.431", "H 1.506 0.431 2.059", "H -0.045 0.266 4.120", "H -1.056 0.434 1.754", "H -1.188 -1.393 -0.666", "H 2.360 0.611 -0.989", "H -0.680 1.349 0.614", "H -1.994 -0.635 0.394", "H 0.527 -2.621 0.841", "H 2.102 0.132 0.460", "H 1.193 -1.314 -0.850"], "intermediate 7": ["F 1.107 -2.883 -1.430", "Si -0.282 -2.251 -0.875", "F -1.189 -3.192 -1.917", "F -0.993 -2.926 0.421", "Sn -0.991 0.802 2.441", "O -0.712 1.916 -1.331", "O 0.432 2.399 -0.608", "O 2.323 0.412 -0.714", "O -0.830 -0.816 -1.494", "O 0.753 -1.315 0.324", "H -2.740 1.180 2.362", "H -0.549 2.433 1.773", "H -0.843 1.397 4.123", "H -0.630 0.929 -1.285", "H 1.734 1.205 -0.687", "H 1.432 -0.651 -0.073", "H 3.087 0.635 -0.159", "H -1.456 -0.903 -2.229", "H 0.101 2.440 0.329", "H 0.246 -0.809 1.029"], "saddle 7": ["F -0.321 1.426 2.671", "Si 0.020 -0.105 2.240", "F -0.986 -1.298 2.700", "F 0.981 -0.326 3.580", "Sn 0.909 2.306 -1.451", "O 0.860 -0.518 -1.571", "O 0.737 -2.117 -1.675", "O -1.759 -1.888 -0.587", "O 1.231 -0.415 1.189", "O -1.246 0.184 0.858", "H 0.384 3.652 -2.506", "H 1.664 3.367 -0.225", "H -0.670 2.263 -0.573", "H 1.646 -0.352 -2.129", "H 1.321 -2.385 -0.940", "H -2.392 -1.711 -1.300", "H -0.898 -2.076 -1.039", "H 1.070 -0.361 0.222", "H -1.479 -0.612 0.260", "H -1.072 0.967 0.275"], "saddle 8": ["F 2.862 -0.085 -0.647", "Si 1.537 -0.287 0.407", "F 2.355 0.635 1.604", "F 2.201 -1.706 1.098", "Sn 0.433 2.027 -0.447", "O -0.124 -1.694 2.205", "O 0.066 -0.413 1.491", "O 0.697 -1.247 -0.832", "O -1.710 -0.855 -1.557", "O -2.313 -0.105 0.656", "H -0.837 2.827 0.458", "H 1.559 3.359 -0.632", "H -0.300 2.018 -2.042", "H 0.752 -2.114 2.072", "H 1.283 -1.466 -1.570", "H -1.727 -0.115 -2.187", "H -1.359 -0.172 1.049", "H -0.712 -1.015 -1.336", "H -2.117 -0.431 -0.451", "H -2.545 0.840 0.660"], "saddle 9": ["F 1.018 -1.966 2.514", "Si 0.107 -1.451 1.241", "F -1.397 -1.536 1.953", "F -0.141 -2.960 0.540", "Sn 1.854 -0.918 -0.641", "O 0.160 0.282 1.516", "O -0.568 0.841 2.678", "O 0.374 2.508 -0.063", "O -1.719 -0.891 -0.843", "O -1.246 1.554 -2.044", "H 1.203 -0.859 -2.239", "H 3.043 -2.179 -0.709", "H 2.779 0.535 -0.486", "H -1.399 0.328 2.660", "H 0.328 1.706 0.512", "H 1.288 2.515 -0.387", "H -1.419 -1.557 -1.478", "H -1.553 -0.029 -1.295", "H -2.046 2.100 -2.069", "H -0.666 1.977 -1.361"], "intermediate 8": ["F 0.400 -2.541 -2.317", "Si -0.465 -1.496 -1.282", "F -1.884 -2.231 -1.672", "F -0.231 -0.244 -2.323", "Sn 1.155 -2.205 0.629", "O -2.304 0.392 -0.523", "O -1.210 -0.468 -0.055", "O -0.854 2.628 -1.080", "O 1.466 1.964 0.260", "O -0.258 0.903 2.117", "H 1.737 -3.813 0.395", "H 0.525 -2.156 2.232", "H 2.556 -1.200 0.644", "H -0.646 0.355 1.392", "H -1.813 1.232 -0.739", "H -1.186 3.414 -0.621", "H 0.016 2.431 -0.651", "H 1.911 1.206 -0.151", "H 0.961 1.573 1.015", "H 0.123 0.256 2.730"], "saddle 10": ["F 0.541 -2.059 0.953", "Si 0.149 -1.820 -0.616", "F -1.408 -2.305 -0.429", "F 0.586 -3.132 -1.489", "Sn 2.592 -0.674 -1.119", "O -0.130 -0.329 -1.305", "O -1.703 0.154 -1.667", "O -0.648 0.938 2.374", "O 0.347 2.098 0.100", "O -2.855 0.272 0.884", "H 2.879 -0.230 -2.766", "H 3.819 -1.851 -0.750", "H 3.017 0.721 -0.188", "H -2.085 0.179 -0.754", "H -0.799 1.597 3.068", "H -0.217 1.432 1.633", "H 0.173 1.305 -0.450", "H 1.315 2.154 0.125", "H -2.113 0.520 1.489", "H -3.458 1.030 0.907"], "held point 3": ["F -0.158 -3.062 1.820", "Si 1.141 -2.137 1.604", "F 0.918 -0.877 2.579", "F 2.310 -2.966 2.348", "Sn 1.764 -1.674 -0.859", "O 0.335 0.861 -0.527", "O 1.083 1.693 0.415", "O -3.360 1.410 -0.595", "O -1.583 -0.282 0.775", "O -1.121 2.571 -1.844", "H 2.637 -3.121 -1.233", "H 0.401 -1.627 -1.873", "H 2.875 -0.385 -0.945", "H 1.996 1.381 0.290", "H -2.841 0.772 -0.055", "H -2.659 1.905 -1.076", "H -1.517 -0.023 1.705", "H -0.800 0.180 0.310", "H -0.906 3.451 -1.501", "H -0.513 1.930 -1.338"]}, "run_times": ["search by a learned potential (OrbMol-v2) plus a model of solvation, 3 runs (12 to 20 atoms): 128 to 1,056 s each on 16 vCPUs (AMD EPYC).", "convergence of saddles, with the descents to their ends, by B3LYP-D4 in C-PCM water, in PySCF, 24 runs (20 atoms): 40 to 929 s each on 8 vCPUs (AMD EPYC, Intel Xeon).", "relaxation of the lowest candidates by B3LYP-D4 in C-PCM water, in PySCF, 11 runs (20 atoms): 43 to 691 s each on 8 vCPUs (AMD EPYC, Intel Xeon).", "search by a learned potential (OrbMol-v2) plus a model of solvation, 2 runs (20 atoms): 202 to 311 s each on 32 vCPUs (AMD EPYC).", "vibrations by B3LYP-D4 in C-PCM water, in PySCF, 23 runs (20 atoms): 336 to 575 s each on 16 vCPUs (AMD EPYC, Intel Xeon).", "def2-TZVPD single points in PySCF, in four functionals in SMD water, and in ωB97M-V also in C-PCM and a vacuum, 33 runs (3 to 20 atoms): 18 to 983 s each on 4 vCPUs (AMD EPYC, Intel Xeon).", "search by a learned potential (OrbMol-v2) plus a model of solvation, 4 runs (3 to 9 atoms): 10 to 125 s each on 4 vCPUs (AMD EPYC).", "relaxation of the lowest candidates by B3LYP-D4 in C-PCM water, in PySCF, 6 runs (3 to 12 atoms): 17 to 215 s each on 4 vCPUs (AMD EPYC).", "vibrations by B3LYP-D4 in C-PCM water, in PySCF, 6 runs (3 to 12 atoms): 7 to 170 s each on 4 vCPUs (AMD EPYC).", "search by a learned potential (OrbMol-v2) plus a model of solvation, with no result as it stopped with an error: 42 s on 16 vCPUs (Intel Xeon)."]}